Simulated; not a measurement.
{"formula": "BaCaO2", "space_group": "Pnma", "property": "point defect", "of": {"defect": "interstitial H"}, "method": {"name": "r²SCAN supercell at one k-point, searched from several starting structures in PBEsol, relaxed in VASP, given its energies by single points in our DFT code, corrected for its size, and set against HSE06's band edges", "program": "VASP 6.6.1 for the supercells' structures, with our DFT code for their energies, our DFT code for the band edges and the permittivity, and pydefect 0.10.1 for the correction", "known_error": "Hydrogen's levels were 0.07 eV from measured ones on average in eight semiconductors, though in wide gaps it came out deep where a shallow state is also seen; formation energies were 0.5 eV off for Schottky and Frenkel pairs, nearly all in halides, and a like calculation of neutral oxygen vacancies was 0.8 eV off. All those tests but the oxygen vacancies' had VASP's energies for the supercells, and not our DFT code's. The cells weren't relaxed again in our DFT code, which would usually change the energies only slightly."}, "notes": ["Charges from +1 to −1 were calculated, in a supercell of 64 atoms whose images lie 9.7 Å apart. There, at one mean-value k-point, away from Γ, VASP relaxed eleven defect structures with PBEsol, and then, with r²SCAN, the best at each charge that the defect held. A relaxation stops, often at its first step in the second functional, once it is predicted to gain under 4 meV more in the first or 8 meV in the second, and that gain is counted. One that runs out of steps may have up to 50 meV left. The size correction (after Kumagai and Oba) uses a static permittivity of 15.0 to 18.8 by axis.", "Only its likeliest places were calculated, so a lower one may have been missed. Only the nearest neighbours are listed, so longer bonds may be left out. HSE06 often makes so wide a gap too narrow, by a few tenths of an eV or, in the widest, by over 2 eV, so levels may lie further from one edge or both than is given, and one just inside the true gap may be missed. The edges' error also passes into the formation energies of charged states, and of those with a shallow or localised carrier.", "The remaining notes are on the crystal's structure and ground state.", "The gap in r²SCAN is typically 20 to 30% too narrow, by our tests."], "caution": "Some of these results are doubtful; see the notes after them.", "structure": {"cell": {"a": 6.256, "b": 3.713, "c": 12.127}, "sites": [["Ba", "4c", 0.0896, 0.25, 0.1421], ["Ca", "4c", 0.413, 0.25, 0.8926], ["O", "4c", 0.1561, 0.25, 0.752], ["O", "4c", 0.2158, 0.25, 0.4817]], "relaxed_in": "r²SCAN", "starting_structure": "a calculated one from the Materials Project"}, "values": {"host_band_gap_eV": 4.27, "stable_charges": [1, -1], "further_charges_may_be_stable": true, "transition_levels": [{"charges": "+1/-1", "above_valence_band_eV": 2.77, "below_conduction_band_eV": 1.5}], "formation_energy_with_fermi_level_at_valence_band_top_eV": {"+1": -1.34, "-1": 4.2}, "formation_energy_with_fermi_level_in_mid_gap_eV": 0.79, "growth_for_these_energies": {"favours_the_defect": "most", "chemical_potentials_from_elements_at_0_K_eV": {"H": -0.71}, "in_equilibrium_with": ["H₂ gas at 1000 K and 1 bar"]}}, "ground_state": {"method": "r²SCAN", "program": "our DFT code", "energy_above_hull_meV_per_atom": 59, "magnetic_order": "none"}, "notes_on_the_results": {"notes": ["Aligned by the mean electrostatic potential, HSE06's valence-band top lies 0.72 eV below r²SCAN's, and its conduction-band bottom 0.33 eV above r²SCAN's, whose gap is 3.22 eV with the supercell's settings. Unless it is said below, a deep level stays put while those edges move, so its depth changes by that edge's shift.", "The formation energies and levels are from single points in our DFT code with r²SCAN, at the same k-point, on the structures that VASP relaxed: the perfect cell's and the defect's at charges of +1, 0 and −1. The elements' energies are our DFT code's too, as the chemical potentials are. The structures, the spins, the orbitals that decide which states count and the trapped electron's binding are VASP's. So are r²SCAN's own gap and band edges above.", "The level (+1/−1) is where those two charges cross, but the charge 0 may be stable between them, since the search for a trapped electron found only one that has at most a quarter of its orbital on any one atom, and whose depth this method can't give. The charge of −1 may not be stable at all, since the state at a charge of 0 may lie lower.", "At a charge of +1, it has 1 O at 0.99 Å. At a charge of −1, it has 2 Ca at 2.03 Å and 2 Ba at 2.42 Å.", "These further numbers aren't settled. A state at a charge of 0 isn't counted, since a carrier might trap itself more deeply. If it is counted, then by r²SCAN's own states, at +1, 0 and −1, the metastable (+1/0) lies 0.03 eV below the conduction-band bottom. At a charge of 0 the search for a trapped electron found one that is bound by 0.15 eV, but only 23% of it lies on its leading atom. The distortion that traps the electron costs 0.63 eV, so that its light would peak at 3.48 eV.", "H₂ is taken as no richer than at 1000 K and 1 bar, and all else is at 0 K. Steam and hydrogen's other gaseous compounds are counted only as solids at 0 K, so in a crystal that hydrogen reduces easily the true formation energy is higher. With the Fermi level less than 1.34 eV above the valence-band top, or less than 0.07 eV below the conduction-band bottom, its energy is below zero, so it would form until it had pushed the Fermi level back."]}, "run_times": {"this_property": ["Our DFT code, r²SCAN single point (16 atoms, 30 k-points): 11 s on 4 vCPUs (AMD EPYC).", "Our DFT code, HSE06 single point with band energies (16 atoms, 30 k-points, bands at 1 k-point): 40 s on 16 vCPUs (AMD EPYC).", "Our DFT code, r²SCAN single point with band energies (16 atoms, 64 k-points, bands at 4 k-points): 14 s on 4 vCPUs (AMD EPYC).", "Our DFT code, r²SCAN DFPT Γ-point phonons, permittivity and Born charges with their ground state (16 atoms, 30 k-points, further k-points of its own for the field's response): 34 s on 16 vCPUs (AMD EPYC).", "pydefect, finite-size charge corrections, 14 runs: 2 to 3 s each on 4 vCPUs, summing to 33 s.", "Our DFT code, r²SCAN single point, 4 runs (1 k-point): from 17 s (65 atoms, charged cell) to 34 s (65 atoms, spin-polarised) on 4 vCPUs (Intel Xeon), summing to 87 s.", "Its runs, timed or not, include those on the perfect crystal, and any on an element, but not those behind its hull of competing phases."]}}